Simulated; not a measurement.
{"material": "amorphous Si₁O₀.₈N₀.₈ on InP", "family": "amorphous insulators on silicon, germanium and other cubic channels", "design": {"channel": "InP", "host": "Si", "guest": null, "share": 0.3, "nitrogen": 0.5}, "what": "one periodic stack of amorphous Si₁O₀.₈N₀.₈ and InP(001), with two interfaces", "formula": "In48N58O59P40Si67", "method": "A stack is periodic, with two abrupt interfaces on InP(001), and has no native oxide, interlayer, hydrogen or fixed charge. Both of the channel's faces end in In. The insulator has just enough extra anions to take the electrons of the faces' cut bonds. The insulator was melted and quenched between the faces by the learned potential PET-MAD, with every mass set to 25 u, under restraints that keep the channel whole, its back bonds free of anions, the anions apart and the film unpolarised. Then r²SCAN relaxed it for up to about eight steps at one k-point, with the channel's inner planes held, and lined up the two sides by the potentials at their atoms. The insulator's edges are medians over 5 cells of the glass alone, which PET-MAD quenched and r²SCAN relaxed. They are from PBE0 with 1/ε∞ of exact exchange, in one snapshot of PET-MAD's zero-point and 300 K vibrations. The channel's edges are HSE06's at r²SCAN's lattice, with the valence edge raised as spin–orbit coupling raises r²SCAN's. The code is our DFT code, but for the channel's lattice and spin–orbit shift and the glass's ε∞, which are VASP's.", "check_against_measurements": {"summary": "This method failed its check, against internal photoemission from one group on 12 channels and photoemission from seven groups on silicon. Between channels, a change in the insulator's conduction edge over the channel's valence edge was 0.68 eV off (root mean square), where 0.5 was allowed and predicting no change gives 0.70. A change of insulator was 0.69 eV off for electrons, against 0.64, and 0.87 for holes, against 0.92. Without silica, both were about twice as far off as predicting no change. Against internal photoemission, the conduction edges of insulators other than silica lay 0.5 eV too low on silicon, on average, and 0.5 eV too high on germanium. Barriers for holes were 0.7 eV too high on average, and Al₂O₃'s and HfO₂'s on silicon 0.9 to 2.3 eV too high. Nine of the alloy channels weren't compared, SiGe among them. The channel's gap, which the barrier for electrons subtracts, is unchecked, as are the density, the permittivity and the bonds.", "properties": {}}, "caveats": ["The potential feels no long-range field, and it sets where the ions near the interface end up, and so the interface's dipole. Melting eight pairs again in r²SCAN moved their mean barriers by up to 0.7 eV, and the standard errors leave that out.", "A stack has a gap if r²SCAN gives it over 0.3 eV at its one k-point. The others are averaged in, and the mean is unsound if they are the majority.", "By our own rule, a cell is partly crystallised if its cations' strongest Bragg peak is over half a perfect crystal's. Glassy ones have 0.15 to 0.4 of it, and some lie between.", "The hybrid's gaps of these glasses can miss those of real films by about 2 eV either way. Silica's is 9.9 eV against a measured 8.9 (Afanas'ev and Stesmans, 2000)."], "this_stack": {"electron_barrier_ev": null, "hole_barrier_ev": null, "r2scan_gap_at_one_k_point_ev": 0.054}, "mean_of_all_stacks": {"electron_barrier_ev": null, "hole_barrier_ev": null, "percent_with_a_gap": 20.0}, "partly_crystallised": false, "strongest_bragg_peak_of_the_cations": 0.183, "mean_atom_of_the_channel_faces": {"bonds_to_insulator_anions": 2.062, "bonds_to_insulator_cations": 0.562, "bonds_along_the_face": 0.125, "share_with_under_four_bonds": 0.062}, "largest_force_left_ev_angstrom": 0.125, "quench_ps": 13.8, "structure_from_learned_potential": {"lattice_angstrom": [[11.81, 0.0, 0.0], [0.0, 11.81, 0.0], [0.0, 0.0, 32.926]], "sites_fractional": [["In", 0.9576, 0.9544, 0.4391], ["In", 0.3875, 0.3048, 0.4784], ["In", 0.0396, 0.4887, 0.4396], ["In", 0.258, 0.751, 0.4453], ["In", 0.5008, 0.9989, 0.4379], ["In", 0.7701, 0.2567, 0.4406], ["In", 0.517, 0.5111, 0.449], ["In", 0.7641, 0.7067, 0.4591], ["P", 0.16, 0.3527, 0.403], ["P", 0.3709, 0.1447, 0.4091], ["P", 0.1266, 0.873, 0.4024], ["P", 0.3805, 0.623, 0.4025], ["P", 0.6332, 0.3794, 0.4022], ["P", 0.8812, 0.1201, 0.3987], ["P", 0.6337, 0.8605, 0.4054], ["P", 0.8885, 0.612, 0.405], ["In", 0.0122, 0.2586, 0.3591], ["In", 0.2545, 0.0108, 0.3613], ["In", 0.9998, 0.7468, 0.3583], ["In", 0.2511, 0.4988, 0.3587], ["In", 0.4995, 0.2495, 0.36], ["In", 0.7413, 0.9934, 0.3588], ["In", 0.5031, 0.7541, 0.3591], ["In", 0.756, 0.504, 0.3579], ["P", 0.125, 0.125, 0.3138], ["P", 0.375, 0.375, 0.3138], ["P", 0.125, 0.625, 0.3138], ["P", 0.375, 0.875, 0.3138], ["P", 0.625, 0.125, 0.3138], ["P", 0.875, 0.375, 0.3138], ["P", 0.625, 0.625, 0.3138], ["P", 0.875, 0.875, 0.3138], ["In", 0.0, 0.0, 0.269], ["In", 0.25, 0.25, 0.269], ["In", 0.0, 0.5, 0.269], ["In", 0.25, 0.75, 0.269], ["In", 0.5, 0.0, 0.269], ["In", 0.75, 0.25, 0.269], ["In", 0.5, 0.5, 0.269], ["In", 0.75, 0.75, 0.269], ["P", 0.125, 0.375, 0.2242], ["P", 0.375, 0.125, 0.2242], ["P", 0.125, 0.875, 0.2242], ["P", 0.375, 0.625, 0.2242], ["P", 0.625, 0.375, 0.2242], ["P", 0.875, 0.125, 0.2242], ["P", 0.625, 0.875, 0.2242], ["P", 0.875, 0.625, 0.2242], ["In", 0.0, 0.25, 0.1793], ["In", 0.25, 0.0, 0.1793], ["In", 0.0, 0.75, 0.1793], ["In", 0.25, 0.5, 0.1793], ["In", 0.5, 0.25, 0.1793], ["In", 0.75, 0.0, 0.1793], ["In", 0.5, 0.75, 0.1793], ["In", 0.75, 0.5, 0.1793], ["P", 0.125, 0.125, 0.1345], ["P", 0.375, 0.375, 0.1345], ["P", 0.125, 0.625, 0.1345], ["P", 0.375, 0.875, 0.1345], ["P", 0.625, 0.125, 0.1345], ["P", 0.875, 0.375, 0.1345], ["P", 0.625, 0.625, 0.1345], ["P", 0.875, 0.875, 0.1345], ["In", 0.9938, 0.0105, 0.0916], ["In", 0.2496, 0.252, 0.0878], ["In", 0.0105, 0.4885, 0.0874], ["In", 0.2542, 0.7428, 0.0903], ["In", 0.5037, 0.9969, 0.0928], ["In", 0.7623, 0.246, 0.0886], ["In", 0.507, 0.4933, 0.0919], ["In", 0.7509, 0.7487, 0.0925], ["P", 0.1375, 0.3689, 0.033], ["P", 0.3876, 0.1249, 0.0467], ["P", 0.1253, 0.8843, 0.0537], ["P", 0.3835, 0.611, 0.0466], ["P", 0.6437, 0.3846, 0.0456], ["P", 0.8953, 0.1336, 0.0377], ["P", 0.6265, 0.8717, 0.0477], ["P", 0.8811, 0.6282, 0.0476], ["In", 0.0519, 0.2187, 0.9804], ["In", 0.2755, 0.9762, 0.0112], ["In", 0.9945, 0.7737, 0.0089], ["In", 0.2769, 0.4985, 0.9906], ["In", 0.5262, 0.2458, 0.0069], ["In", 0.749, 0.0034, 0.0071], ["In", 0.495, 0.7486, 0.0049], ["In", 0.742, 0.541, 0.0019], ["Si", 0.9146, 0.7548, 0.7285], ["O", 0.5782, 0.6935, 0.7732], ["N", 0.9245, 0.6343, 0.5998], ["O", 0.7262, 0.0584, 0.5285], ["N", 0.5434, 0.7881, 0.9431], ["N", 0.798, 0.8332, 0.7235], ["N", 0.7593, 0.8034, 0.8129], ["O", 0.1107, 0.5975, 0.5534], ["Si", 0.9377, 0.3849, 0.904], ["Si", 0.2159, 0.0034, 0.9271], ["Si", 0.8334, 0.6261, 0.5571], ["N", 0.7759, 0.5939, 0.6719], ["N", 0.667, 0.5734, 0.9447], ["N", 0.9106, 0.2874, 0.7644], ["N", 0.7894, 0.8124, 0.6362], ["Si", 0.0703, 0.9621, 0.7681], ["O", 0.2221, 0.1127, 0.8035], ["N", 0.1757, 0.8532, 0.9246], ["O", 0.5502, 0.1452, 0.6831], ["O", 0.4935, 0.4529, 0.8257], ["O", 0.7481, 0.7604, 0.9007], ["N", 0.8876, 0.6215, 0.751], ["Si", 0.9268, 0.0038, 0.8484], ["Si", 0.2554, 0.0433, 0.8436], ["O", 0.2241, 0.9719, 0.5305], ["O", 0.014, 0.9164, 0.5094], ["N", 0.0438, 0.293, 0.9211], ["O", 0.1456, 0.2585, 0.5819], ["Si", 0.6072, 0.1978, 0.7771], ["N", 0.7697, 0.4881, 0.5505], ["N", 0.6893, 0.3007, 0.8008], ["Si", 0.0178, 0.2735, 0.5022], ["O", 0.3482, 0.683, 0.6524], ["O", 0.5833, 0.087, 0.8056], ["N", 0.7024, 0.6712, 0.576], ["Si", 0.8922, 0.8371, 0.514], ["N", 0.3986, 0.0533, 0.85], ["N", 0.624, 0.916, 0.5872], ["N", 0.6691, 0.4411, 0.8743], ["Si", 0.4054, 0.5514, 0.5662], ["Si", 0.6826, 0.1362, 0.6923], ["N", 0.1321, 0.3285, 0.7622], ["Si", 0.4414, 0.6809, 0.7614], ["O", 0.1281, 0.8239, 0.6319], ["N", 0.1469, 0.6003, 0.6352], ["Si", 0.415, 0.8536, 0.9324], ["N", 0.0206, 0.8317, 0.7503], ["Si", 0.1167, 0.195, 0.7876], ["O", 0.1343, 0.6899, 0.9894], ["Si", 0.1952, 0.2362, 0.5364], ["Si", 0.104, 0.7175, 0.6624], ["Si", 0.4538, 0.7419, 0.8515], ["Si", 0.1286, 0.3998, 0.8096], ["N", 0.2512, 0.481, 0.8172], ["O", 0.7439, 0.2891, 0.5857], ["Si", 0.834, 0.8678, 0.9244], ["O", 0.432, 0.9171, 0.5422], ["Si", 0.7727, 0.305, 0.7543], ["Si", 0.6708, 0.7855, 0.6065], ["N", 0.0901, 0.1448, 0.5131], ["N", 0.4249, 0.0778, 0.6061], ["O", 0.7154, 0.0079, 0.6779], ["O", 0.536, 0.5757, 0.6943], ["O", 0.419, 0.8677, 0.6197], ["N", 0.3681, 0.9981, 0.9303], ["O", 0.6243, 0.6196, 0.4748], ["Si", 0.4686, 0.346, 0.9297], ["O", 0.2879, 0.6207, 0.9448], ["Si", 0.2842, 0.562, 0.6457], ["N", 0.8633, 0.3244, 0.8636], ["N", 0.1928, 0.0973, 0.8875], ["O", 0.3659, 0.9067, 0.4678], ["O", 0.9727, 0.4545, 0.7072], ["Si", 0.4338, 0.4883, 0.7064], ["O", 0.4509, 0.4545, 0.901], ["N", 0.3401, 0.8245, 0.9788], ["N", 0.8139, 0.081, 0.8325], ["O", 0.8306, 0.4129, 0.938], ["O", 0.799, 0.4949, 0.8112], ["Si", 0.6482, 0.1589, 0.512], ["O", 0.0559, 0.0993, 0.7582], ["N", 0.3784, 0.657, 0.8164], ["Si", 0.1131, 0.9575, 0.6281], ["O", 0.7479, 0.2228, 0.6619], ["O", 0.8974, 0.8006, 0.9597], ["N", 0.9497, 0.2177, 0.6215], ["N", 0.2069, 0.9179, 0.7536], ["O", 0.3118, 0.5379, 0.5307], ["Si", 0.0551, 0.5666, 0.5971], ["N", 0.8124, 0.0677, 0.603], ["Si", 0.4821, 0.997, 0.8123], ["Si", 0.2285, 0.6279, 0.8182], ["N", 0.8305, 0.8726, 0.4694], ["Si", 0.8378, 0.5192, 0.7138], ["Si", 0.4563, 0.2327, 0.7022], ["O", 0.1434, 0.3404, 0.5068], ["N", 0.3332, 0.1884, 0.6836], ["N", 0.8997, 0.8843, 0.8784], ["N", 0.0537, 0.009, 0.5833], ["Si", 0.4431, 0.0875, 0.8976], ["Si", 0.9043, 0.5758, 0.7997], ["Si", 0.4371, 0.1917, 0.5732], ["Si", 0.344, 0.0693, 0.6561], ["N", 0.3675, 0.4857, 0.6117], ["N", 0.4776, 0.368, 0.6819], ["O", 0.1512, 0.5919, 0.4738], ["N", 0.3355, 0.2241, 0.5366], ["Si", 0.6785, 0.0845, 0.9305], ["O", 0.5729, 0.0459, 0.9022], ["N", 0.7073, 0.178, 0.7398], ["Si", 0.3218, 0.8837, 0.5147], ["O", 0.4824, 0.2951, 0.601], ["Si", 0.3468, 0.9195, 0.7363], ["Si", 0.8649, 0.6852, 0.6448], ["N", 0.3649, 0.7895, 0.8879], ["N", 0.5557, 0.6504, 0.8725], ["Si", 0.834, 0.7769, 0.8529], ["N", 0.9395, 0.3107, 0.5442], ["Si", 0.8031, 0.2069, 0.6183], ["O", 0.1806, 0.7252, 0.7021], ["Si", 0.093, 0.0097, 0.5337], ["Si", 0.8391, 0.1779, 0.8689], ["Si", 0.6982, 0.4404, 0.9243], ["O", 0.2226, 0.0281, 0.6381], ["O", 0.4402, 0.2229, 0.91], ["N", 0.034, 0.5103, 0.816], ["N", 0.9678, 0.1118, 0.8819], ["Si", 0.4434, 0.7357, 0.6245], ["O", 0.3036, 0.5025, 0.6893], ["Si", 0.7529, 0.385, 0.8355], ["N", 0.5803, 0.7218, 0.6402], ["O", 0.49, 0.2399, 0.7522], ["Si", 0.1592, 0.7829, 0.7454], ["N", 0.8828, 0.6928, 0.5157], ["O", 0.2207, 0.9071, 0.8441], ["O", 0.6042, 0.3497, 0.9444], ["O", 0.4172, 0.995, 0.7696], ["O", 0.9452, 0.3185, 0.4638], ["N", 0.1049, 0.2712, 0.8354], ["O", 0.6137, 0.1409, 0.4653], ["Si", 0.7728, 0.8869, 0.6801], ["Si", 0.4777, 0.9517, 0.5874], ["Si", 0.0042, 0.3554, 0.7388], ["O", 0.0282, 0.4339, 0.6045], ["Si", 0.033, 0.5953, 0.8599], ["N", 0.1591, 0.6774, 0.8611], ["O", 0.7473, 0.183, 0.9073], ["Si", 0.6442, 0.5351, 0.5739], ["O", 0.7285, 0.2784, 0.5085], ["Si", 0.6313, 0.5912, 0.6593], ["Si", 0.2048, 0.6232, 0.5183], ["N", 0.762, 0.9752, 0.9443], ["N", 0.9184, 0.6668, 0.8421], ["O", 0.8342, 0.8859, 0.5558], ["O", 0.9994, 0.0023, 0.6538], ["O", 0.1637, 0.0634, 0.9684], ["O", 0.1774, 0.682, 0.7782], ["N", 0.6039, 0.4889, 0.6221], ["Si", 0.2195, 0.8051, 0.8778], ["Si", 0.082, 0.1984, 0.8813], ["N", 0.9679, 0.7144, 0.679], ["N", 0.3837, 0.7843, 0.7387], ["O", 0.4278, 0.683, 0.5783], ["O", 0.0218, 0.9633, 0.8154], ["N", 0.2606, 0.7538, 0.5105], ["O", 0.3709, 0.9712, 0.691], ["Si", 0.6311, 0.7897, 0.8013], ["Si", 0.0181, 0.3061, 0.5895], ["Si", 0.8002, 0.3489, 0.5458], ["Si", 0.6268, 0.6937, 0.9172], ["Si", 0.4834, 0.4036, 0.6301], ["Si", 0.2291, 0.7398, 0.9596], ["O", 0.3996, 0.3579, 0.9724], ["O", 0.5451, 0.169, 0.5428], ["N", 0.7462, 0.422, 0.7277], ["O", 1.0, 0.5099, 0.8976], ["O", 0.6316, 0.1261, 0.9761], ["Si", 0.5419, 0.5043, 0.8675], ["N", 0.5216, 0.8557, 0.8259], ["Si", 0.7448, 0.9829, 0.5691], ["N", 0.4196, 0.5351, 0.7548], ["Si", 0.3869, 0.5036, 0.8023], ["Si", 0.954, 0.0717, 0.6134], ["O", 0.5273, 0.5054, 0.5482]]}, "structure_after_r2scan": {"lattice_angstrom": [[11.81, 0.0, 0.0], [0.0, 11.81, 0.0], [0.0, 0.0, 32.926]], "sites_fractional": [["In", 0.9511, 0.9528, 0.4402], ["In", 0.3742, 0.3116, 0.4811], ["In", 0.0303, 0.4843, 0.4409], ["In", 0.249, 0.7482, 0.4456], ["In", 0.4908, 0.9978, 0.439], ["In", 0.7576, 0.2528, 0.4408], ["In", 0.5085, 0.507, 0.4493], ["In", 0.7551, 0.7047, 0.4592], ["P", 0.1538, 0.3512, 0.4038], ["P", 0.3632, 0.1441, 0.409], ["P", 0.1207, 0.8733, 0.4028], ["P", 0.3737, 0.6213, 0.403], ["P", 0.6271, 0.3786, 0.4017], ["P", 0.8752, 0.1188, 0.3997], ["P", 0.6256, 0.8615, 0.406], ["P", 0.8839, 0.6108, 0.4053], ["In", 0.0077, 0.2549, 0.3599], ["In", 0.2524, 0.0084, 0.3618], ["In", 0.9976, 0.7448, 0.359], ["In", 0.2466, 0.4953, 0.3592], ["In", 0.4957, 0.2462, 0.3605], ["In", 0.7383, 0.9911, 0.3595], ["In", 0.4988, 0.7507, 0.3597], ["In", 0.7536, 0.5017, 0.3583], ["P", 0.125, 0.125, 0.3138], ["P", 0.375, 0.375, 0.3138], ["P", 0.125, 0.625, 0.3138], ["P", 0.375, 0.875, 0.3138], ["P", 0.625, 0.125, 0.3138], ["P", 0.875, 0.375, 0.3138], ["P", 0.625, 0.625, 0.3138], ["P", 0.875, 0.875, 0.3138], ["In", 0.0, 0.0, 0.269], ["In", 0.25, 0.25, 0.269], ["In", 0.0, 0.5, 0.269], ["In", 0.25, 0.75, 0.269], ["In", 0.5, 0.0, 0.269], ["In", 0.75, 0.25, 0.269], ["In", 0.5, 0.5, 0.269], ["In", 0.75, 0.75, 0.269], ["P", 0.125, 0.375, 0.2242], ["P", 0.375, 0.125, 0.2242], ["P", 0.125, 0.875, 0.2242], ["P", 0.375, 0.625, 0.2242], ["P", 0.625, 0.375, 0.2242], ["P", 0.875, 0.125, 0.2242], ["P", 0.625, 0.875, 0.2242], ["P", 0.875, 0.625, 0.2242], ["In", 0.0, 0.25, 0.1793], ["In", 0.25, 0.0, 0.1793], ["In", 0.0, 0.75, 0.1793], ["In", 0.25, 0.5, 0.1793], ["In", 0.5, 0.25, 0.1793], ["In", 0.75, 0.0, 0.1793], ["In", 0.5, 0.75, 0.1793], ["In", 0.75, 0.5, 0.1793], ["P", 0.125, 0.125, 0.1345], ["P", 0.375, 0.375, 0.1345], ["P", 0.125, 0.625, 0.1345], ["P", 0.375, 0.875, 0.1345], ["P", 0.625, 0.125, 0.1345], ["P", 0.875, 0.375, 0.1345], ["P", 0.625, 0.625, 0.1345], ["P", 0.875, 0.875, 0.1345], ["In", 0.9908, 0.0129, 0.0916], ["In", 0.2463, 0.2543, 0.0876], ["In", 0.0065, 0.491, 0.087], ["In", 0.2501, 0.746, 0.09], ["In", 0.5005, 0.9998, 0.0923], ["In", 0.7584, 0.249, 0.0883], ["In", 0.5047, 0.4954, 0.0915], ["In", 0.747, 0.7515, 0.0925], ["P", 0.1281, 0.3694, 0.0328], ["P", 0.3836, 0.1283, 0.0458], ["P", 0.1203, 0.8867, 0.0527], ["P", 0.3756, 0.6103, 0.0463], ["P", 0.6416, 0.3887, 0.0444], ["P", 0.8869, 0.1323, 0.0369], ["P", 0.6187, 0.8695, 0.0468], ["P", 0.8753, 0.6312, 0.047], ["In", 0.0359, 0.2207, 0.981], ["In", 0.2687, 0.9821, 0.0097], ["In", 0.9835, 0.78, 0.0081], ["In", 0.2631, 0.5022, 0.9911], ["In", 0.5196, 0.2533, 0.0061], ["In", 0.7371, 0.0044, 0.0067], ["In", 0.4825, 0.7494, 0.004], ["In", 0.7381, 0.5447, 0.9999], ["Si", 0.8948, 0.7562, 0.729], ["O", 0.5595, 0.695, 0.7736], ["N", 0.9058, 0.6373, 0.6004], ["O", 0.7078, 0.061, 0.5303], ["N", 0.5272, 0.7912, 0.9421], ["N", 0.7775, 0.833, 0.7242], ["N", 0.7408, 0.809, 0.8131], ["O", 0.0934, 0.5999, 0.5538], ["Si", 0.9178, 0.3859, 0.9045], ["Si", 0.1968, 0.0048, 0.9275], ["Si", 0.8145, 0.6271, 0.5577], ["N", 0.756, 0.5952, 0.6724], ["N", 0.65, 0.5758, 0.9445], ["N", 0.8895, 0.2902, 0.7646], ["N", 0.7705, 0.8133, 0.6368], ["Si", 0.0519, 0.9642, 0.7681], ["O", 0.2044, 0.1141, 0.8038], ["N", 0.1588, 0.8545, 0.9254], ["O", 0.532, 0.1511, 0.682], ["O", 0.4712, 0.453, 0.8263], ["O", 0.7308, 0.7612, 0.9003], ["N", 0.8677, 0.6224, 0.7514], ["Si", 0.9066, 0.0053, 0.848], ["Si", 0.2361, 0.0443, 0.8441], ["O", 0.209, 0.9751, 0.5287], ["O", 0.9995, 0.9162, 0.5101], ["N", 0.0231, 0.2935, 0.9214], ["O", 0.1274, 0.2613, 0.5823], ["Si", 0.586, 0.1982, 0.7777], ["N", 0.7513, 0.4887, 0.5514], ["N", 0.6675, 0.3031, 0.8008], ["Si", 0.9999, 0.274, 0.5026], ["O", 0.3284, 0.6842, 0.6521], ["O", 0.5632, 0.0896, 0.807], ["N", 0.6834, 0.6719, 0.5766], ["Si", 0.8773, 0.8373, 0.5143], ["N", 0.3792, 0.0541, 0.8511], ["N", 0.6069, 0.9166, 0.5875], ["N", 0.6482, 0.4413, 0.8746], ["Si", 0.3872, 0.5527, 0.5666], ["Si", 0.6633, 0.1355, 0.6926], ["N", 0.1111, 0.3295, 0.7626], ["Si", 0.4225, 0.683, 0.7618], ["O", 0.107, 0.8222, 0.6307], ["N", 0.1266, 0.6003, 0.6359], ["Si", 0.3978, 0.8552, 0.9322], ["N", 0.0011, 0.8348, 0.7502], ["Si", 0.0997, 0.1964, 0.7879], ["O", 0.1201, 0.6897, 0.9896], ["Si", 0.1764, 0.2384, 0.5368], ["Si", 0.0841, 0.7186, 0.6626], ["Si", 0.4349, 0.7435, 0.8517], ["Si", 0.109, 0.4015, 0.8099], ["N", 0.2309, 0.4832, 0.8172], ["O", 0.7264, 0.2883, 0.5868], ["Si", 0.8179, 0.8688, 0.9241], ["O", 0.416, 0.9212, 0.5423], ["Si", 0.751, 0.3039, 0.7547], ["Si", 0.6522, 0.7861, 0.6071], ["N", 0.0728, 0.146, 0.5133], ["N", 0.4089, 0.0795, 0.6062], ["O", 0.6879, 0.0047, 0.6792], ["O", 0.5175, 0.5763, 0.695], ["O", 0.401, 0.8695, 0.6197], ["N", 0.3489, 0.0004, 0.9313], ["O", 0.6149, 0.6177, 0.474], ["Si", 0.4476, 0.3478, 0.9303], ["O", 0.2739, 0.6228, 0.9449], ["Si", 0.2641, 0.5632, 0.6457], ["N", 0.8433, 0.3268, 0.864], ["N", 0.1732, 0.0982, 0.8879], ["O", 0.3545, 0.9052, 0.4678], ["O", 0.9528, 0.4558, 0.7071], ["Si", 0.4135, 0.4914, 0.7068], ["O", 0.4313, 0.4568, 0.9018], ["N", 0.326, 0.8253, 0.979], ["N", 0.7954, 0.0849, 0.832], ["O", 0.8104, 0.4138, 0.9387], ["O", 0.7786, 0.4955, 0.8111], ["Si", 0.6323, 0.1611, 0.5125], ["O", 0.0375, 0.1024, 0.7584], ["N", 0.3584, 0.659, 0.8165], ["Si", 0.0969, 0.9568, 0.6281], ["O", 0.7339, 0.2187, 0.6632], ["O", 0.8807, 0.8008, 0.9594], ["N", 0.9329, 0.2191, 0.622], ["N", 0.1881, 0.9209, 0.7528], ["O", 0.2944, 0.5388, 0.5309], ["Si", 0.0356, 0.5692, 0.5972], ["N", 0.7976, 0.0664, 0.6042], ["Si", 0.4633, 0.9981, 0.8136], ["Si", 0.2061, 0.6299, 0.8183], ["N", 0.8203, 0.871, 0.4686], ["Si", 0.8191, 0.5217, 0.7138], ["Si", 0.4387, 0.2351, 0.7025], ["O", 0.1244, 0.3423, 0.5071], ["N", 0.3149, 0.1866, 0.684], ["N", 0.8816, 0.8861, 0.878], ["N", 0.04, 0.0115, 0.5837], ["Si", 0.4233, 0.0897, 0.8986], ["Si", 0.8839, 0.5769, 0.8001], ["Si", 0.4191, 0.1939, 0.5731], ["Si", 0.33, 0.0678, 0.6553], ["N", 0.3477, 0.4864, 0.6118], ["N", 0.4558, 0.3698, 0.6822], ["O", 0.1376, 0.5936, 0.4738], ["N", 0.3166, 0.228, 0.5374], ["Si", 0.6615, 0.0852, 0.9307], ["O", 0.5536, 0.0501, 0.9029], ["N", 0.6853, 0.1779, 0.7404], ["Si", 0.3068, 0.8852, 0.5145], ["O", 0.465, 0.2965, 0.6013], ["Si", 0.3294, 0.9215, 0.737], ["Si", 0.8458, 0.6863, 0.6454], ["N", 0.3459, 0.7916, 0.888], ["N", 0.5365, 0.6512, 0.8723], ["Si", 0.8143, 0.7784, 0.8529], ["N", 0.9208, 0.3098, 0.5443], ["Si", 0.7872, 0.2063, 0.6191], ["O", 0.1622, 0.7289, 0.702], ["Si", 0.0779, 0.0111, 0.5339], ["Si", 0.82, 0.1802, 0.869], ["Si", 0.6778, 0.4418, 0.9245], ["O", 0.2105, 0.0198, 0.6389], ["O", 0.417, 0.2255, 0.9105], ["N", 0.0148, 0.5124, 0.8164], ["N", 0.9489, 0.1142, 0.8808], ["Si", 0.4246, 0.7372, 0.6246], ["O", 0.2839, 0.5053, 0.6897], ["Si", 0.7325, 0.3866, 0.8356], ["N", 0.5609, 0.7234, 0.6409], ["O", 0.4687, 0.2396, 0.7525], ["Si", 0.1394, 0.7862, 0.7451], ["N", 0.8659, 0.6929, 0.5165], ["O", 0.2007, 0.9083, 0.8443], ["O", 0.5842, 0.3503, 0.9447], ["O", 0.398, 0.9954, 0.7712], ["O", 0.9298, 0.3189, 0.4635], ["N", 0.0864, 0.2725, 0.8355], ["O", 0.6037, 0.1395, 0.4653], ["Si", 0.7502, 0.886, 0.6808], ["Si", 0.4613, 0.9527, 0.5875], ["Si", 0.984, 0.3569, 0.7388], ["O", 0.0063, 0.4368, 0.6033], ["Si", 0.0124, 0.5966, 0.8603], ["N", 0.1391, 0.679, 0.8616], ["O", 0.7293, 0.184, 0.9074], ["Si", 0.6258, 0.5357, 0.5744], ["O", 0.711, 0.2806, 0.5092], ["Si", 0.6119, 0.5928, 0.6596], ["Si", 0.1882, 0.6255, 0.5188], ["N", 0.7452, 0.9758, 0.9439], ["N", 0.8977, 0.6673, 0.8425], ["O", 0.817, 0.8872, 0.5554], ["O", 0.9866, 0.0046, 0.6545], ["O", 0.1466, 0.0656, 0.9689], ["O", 0.1581, 0.6861, 0.7783], ["N", 0.584, 0.4906, 0.6227], ["Si", 0.2003, 0.8067, 0.8781], ["Si", 0.0632, 0.2, 0.8815], ["N", 0.9486, 0.7151, 0.6798], ["N", 0.3653, 0.786, 0.7384], ["O", 0.4099, 0.6841, 0.5786], ["O", 0.0024, 0.9672, 0.8152], ["N", 0.2458, 0.7552, 0.5108], ["O", 0.3611, 0.9773, 0.6927], ["Si", 0.6131, 0.7922, 0.8012], ["Si", 0.9997, 0.3078, 0.5898], ["Si", 0.7821, 0.3491, 0.5467], ["Si", 0.6089, 0.6951, 0.9166], ["Si", 0.4638, 0.4056, 0.6301], ["Si", 0.2148, 0.7412, 0.9601], ["O", 0.3822, 0.3608, 0.9733], ["O", 0.5243, 0.1735, 0.5411], ["N", 0.7319, 0.4188, 0.7265], ["O", 0.9799, 0.5111, 0.8981], ["O", 0.6179, 0.1267, 0.9765], ["Si", 0.5212, 0.5053, 0.8677], ["N", 0.5037, 0.857, 0.8265], ["Si", 0.7288, 0.9833, 0.5701], ["N", 0.4, 0.537, 0.7552], ["Si", 0.3666, 0.5071, 0.8028], ["Si", 0.9397, 0.0735, 0.6141], ["O", 0.509, 0.506, 0.5485]]}, "definitions": "The barrier for holes is the channel's valence edge less the insulator's, and that for electrons is the insulator's conduction edge less the channel's. By our own rule, the glass's valence edge passes over one filled level for every 20 anions, which in oxides usually puts it 0.2 to 0.7 eV under the highest, and with nitrogen can put it further. Its conduction edge passes over up to as many empty levels that are spread over fewer than ten atoms.", "notes_on_the_results": {"why_null": "Most of this design's stacks have no gap, so charge can cross their interfaces and pin the line-up. The mean barriers are left null, as are those of each stack with no gap."}, "run_times": ["r²SCAN and HSE06 on the channel's crystal in our DFT code (8 atoms): 28 s on 16 vCPUs (AMD EPYC).", "melt, quench and vibrations of the glass with PET-MAD, 6 runs (125 atoms): 1,807 to 3,124 s each on 4 vCPUs (AMD EPYC).", "r²SCAN relaxation of the glass in our DFT code, 5 runs (125 atoms): 89 to 434 s each on 16 vCPUs (AMD EPYC).", "levels of the glass in our DFT code, once with HSE06 and twice with dielectric-dependent PBE0, 5 runs (125 atoms): 281 to 481 s each on 16 vCPUs (AMD EPYC, Intel Xeon).", "r²SCAN relaxation of the glass in our DFT code, with no result: 279 s on 16 vCPUs (AMD EPYC).", "melt and quench of the insulator on the channel with PET-MAD, 10 runs (272 atoms): 718 to 1,257 s each on 16 vCPUs (Intel Xeon).", "r²SCAN relaxation of the stack in our DFT code, 10 runs (272 atoms): 244 to 571 s each on 16 vCPUs (AMD EPYC, Intel Xeon)."]}